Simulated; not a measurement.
{"formula": "KZrS2", "space_group": "R-3m", "property": "plasma frequency and Fermi velocity", "method": {"name": "r²SCAN", "program": "The DFT code and BoltzTraP2 26.3.1", "known_error": "In our tests on 28 metals, its plasma frequencies missed the measured ones by 13% in the median and were mostly too high, most of all in the magnets Fe and FeSn, at 1.7 and 2.6 times the measured."}, "notes": ["BoltzTraP2 interpolated the bands from 598 irreducible k-points. The sums over the Fermi surface are at 300 K, without spin–orbit coupling. The plasma frequency is Drude's, unscreened. All electrons are taken to have one mean free path λ, which isn't calculated. Correlations that make electrons heavier are left out."], "structure": {"cell": {"a": 3.743, "c": 22.251}, "sites": [["K", "3a", 0, 0, 0], ["Zr", "3b", 0, 0, 0.5], ["S", "6c", 0, 0, 0.2339]], "relaxed_in": "r²SCAN", "starting_structure": "a calculated one from the Materials Project"}, "values": {"plasma_frequency_eV": 3.66, "rms_fermi_velocity_1e5_m_per_s": 5.29, "resistivity_times_mean_free_path_1e-16_ohm_m2": 20.0, "lowest_plasma_frequency_eV": 1.06, "highest_plasma_frequency_eV": 4.42, "resistivity_times_mean_free_path_along_best_axis_1e-16_ohm_m2": 13.7, "resistivity_times_mean_free_path_along_worst_axis_1e-16_ohm_m2": 222}, "ground_state": {"method": "r²SCAN", "program": "dft", "energy_above_hull_meV_per_atom": 2, "magnetic_order": "none"}, "notes_on_the_results": {"notes": ["The plasma frequency is 4.42 eV in the ab plane and 1.06 along c, with a root mean square of 3.66. On their own k-mesh, these sums have 0.41 states per eV and atom at the Fermi level.", "The resistivity times λ is 13.7 × 10⁻¹⁶ Ω m² in the ab plane and 222 along c, with a harmonic mean of 20.0."]}, "run_times": {"this_property": ["r²SCAN single point with band energies, 5 runs (4 atoms, 578 k-points): from 9 s (bands at 111 k-points) to 18 s (bands at 598 k-points) on 4 vCPUs (AMD EPYC), summing to 67 s.", "BoltzTraP2, band interpolation and Boltzmann transport, 3 runs (4 atoms, 3 bands): from 5 s (598 irreducible k-points) to 6 s (256 irreducible k-points) on 4 vCPUs (AMD EPYC), summing to 17 s.", "Together these used 5.6 vCPU-minutes."]}}